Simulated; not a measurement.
{"formula": "CaCuF4", "space_group": "I4/mcm", "property": "surface energy and band edges", "of": {"face": "(0 0 1)", "termination": "half a plane of Cu, with 2 F at 1.32 Å beneath it as cut"}, "method": {"name": "r²SCAN on a slab, with HSE06 for the band edges that are marked so", "program": "dft", "known_error": "Magnets with a gap are untested, and on ten faces of other crystals ionisation energies were on average 0.8 eV too low in r²SCAN and 0.4 eV off in HSE06, and up to 1.7 and 1.1 too low."}, "notes": ["The slab was started in the crystal's magnetic order, and no other was tried at the face.", "The band edges are the crystal's own, and leave out the face's states in the gap.", "The moments are sizes, for each element's outermost atoms, however deep those lie. Each is within a sphere whose radius is about 0.4 of its atom's shortest bond, so a change in that bond at the face changes the value by that alone.", "The cut leaves half of one plane on each side, and a face that ends in a whole plane can have very different values.", "The cut breaks 13.8 Cu–F (1.89 Å) bonds per nm², for the two new faces together.", "The slab's atoms weren't shaken in DFT, so any distortion that orders the orbitals at the face may have been missed. In our tests with a U on six faces whose ions have a choice of orbitals, shaking lowered two surface energies, by 12 and 23%.", "The slab is bare and stoichiometric. A learned potential (PET-OMat) chose its cut and starting positions, from which r²SCAN relaxed it, with its middle held. A reconstruction may have been missed.", "The remaining notes are on the crystal's structure and ground state.", "r²SCAN can choose the wrong magnetic order, or give one to a crystal that really has none."], "caution": "The crystal's structure or ground state is in some doubt; see the notes after the results.", "structure": {"cell": {"a": 5.388, "c": 10.293}, "sites": [["Ca", "4a", 0, 0, 0.25], ["Cu", "4d", 0, 0.5, 0], ["F", "16l", 0.1787, 0.6787, 0.1278]], "relaxed_in": "r²SCAN", "starting_structure": "a measured one from the Crystallography Open Database", "slab": {"atoms": 48, "thickness_A": 20.6, "surface_cell": {"a": 5.39, "b": 5.39, "gamma": 90.0}}}, "values": {"surface_energy_J_per_m2": 0.67, "ionisation_energy_eV": 7.57, "electron_affinity_eV": 5.23, "ionisation_energy_hse06_eV": 9.35, "electron_affinity_hse06_eV": 3.73, "gap_at_face_eV": 1.93, "filled_surface_states_above_valence_top_eV": 0.42, "tensile_surface_stress_averaged_over_directions_N_per_m": -1.7, "outer_atoms_move_out_from_slab_middle_A": {"Cu": -0.95}, "moment_within_spheres_of_topmost_atoms_μB": {"Cu": 0.73}, "their_moment_within_spheres_in_the_crystal_μB": {"Cu": 0.77}}, "ground_state": {"method": "r²SCAN", "program": "dft", "energy_above_hull_meV_per_atom": 0, "magnetic_order": "antiferromagnetic"}, "notes_on_the_results": {"notes": ["Relaxing forms new Cu–F bonds of 1.87 Å in place of severed ones.", "The remaining notes are on the crystal's structure and ground state.", "Without a U, the gap in r²SCAN of a compound with moments on an open d shell can be several times too narrow."]}, "run_times": {"this_property": ["The learned potential PET-OMat, first guess at the structure, which DFT may not use (24 atoms): 13 s on 4 vCPUs (AMD EPYC).", "The learned potential PET-OMat, screening and relaxations of candidate slabs, 4 runs: from 71 s (at most 96 atoms, 1 face) to 8.2 min (at most 200 atoms, 4 faces) on 16 vCPUs (AMD EPYC), summing to 17 min.", "r²SCAN relaxation in a fixed cell, 6 runs (spin-polarised, cell with vacuum): from 17 s (24 atoms, 9 k-points, 4 steps) to 1.8 min (120 atoms, 6 k-points, 5 steps) on 16 vCPUs, summing to 5.1 min.", "r²SCAN single point, 8 runs (spin-polarised, cell with vacuum): from 25 s (72 atoms, 6 k-points) to 2.7 min (120 atoms, 8 k-points) on 16 vCPUs, summing to 9.3 min.", "r²SCAN single point, 5 runs (24 atoms, spin-polarised): from 15 s (48 k-points) to 42 s (16 k-points, cell with vacuum) on 4 vCPUs (Intel Xeon), summing to 2.6 min.", "r²SCAN single point with band energies, 3 runs (spin-polarised, cell with vacuum): from 41 s (48 atoms, 16 k-points, bands at 17 k-points) to 17 min (120 atoms, 8 k-points, bands at 22 k-points) on 16 vCPUs, summing to 24 min.", "r²SCAN single point with band energies (24 atoms, 32 k-points, bands at 1 k-point, spin-polarised): 26 s on 4 vCPUs (Intel Xeon).", "HSE06 single point, 4 runs (spin-polarised): from 27 s (24 atoms, 32 k-points) to 5.3 min (48 atoms, 6 k-points, cell with vacuum) on 16 vCPUs, summing to 10 min.", "Together these used 18 vCPU-hours.", "These runs were for 3 cuts of its faces together."]}}